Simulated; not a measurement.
{"formula": "Zr2Ti4Cu3N3", "space_group": "C2/c", "property": "orbital make-up of the electronic states", "method": {"name": "r²SCAN, with Löwdin's projections of the states", "program": "our DFT code", "known_error": "In our tests on 61 crystals, our DFT code and VASP agreed within 0.05 eV on a centre and 1 point on a share nine times in ten, but another choice of orbitals often changes a share by 10 to 60% of itself, and typically moves a centre by 0.1 eV, or by 0.3 for an early metal's d and 0.7 for a metal's p."}, "notes": ["Our DFT code projects the states on free atoms' orbitals, made orthogonal by Löwdin's method, and our own script averages over energy, so counts and shares are approximate.", "A shell's centre is the mean energy of the middle 80% of its filled states, over all its element's atoms, and its marks are the means around their 10% and 90% points. Its count includes its share of the bonds, so a formally empty shell has one too.", "What a shell has below the lowest energy that is counted, as in the 2s bands of N, O and F, is left out, so its count can be short.", "Energies are from the Fermi level, and states are counted down to −12 eV. A shell may have gaps between its marks, so its centre is a mean and needn't be a level. Weight in a distant band can pull a mark far out, and the centre too.", "Densities of states are of both spins, and are converged to about 5%, except beside narrow peaks and in dips. Those at the Fermi level are averaged over about 0.1 eV, so beside a steep edge they take in its tail.", "The rest of the states lies in shells that aren't named, such as most elements' outer s, or in no orbital, as between the atoms. Most metals' empty p shells aren't projected on, so their neighbours' counts and shares take in part of that weight."], "structure": {"cell": {"a": 9.091, "b": 5.247, "c": 13.396, "beta": 103.34}, "sites": [["Zr", "8f", 0.0432, 0.0824, 0.8847], ["Ti", "8f", 0.1108, 0.4104, 0.0831], ["Ti", "8f", 0.2253, 0.4189, 0.4168], ["Cu", "4e", 0, 0.4277, 0.25], ["Cu", "8f", 0.2432, 0.1584, 0.2503], ["N", "4c", 0.25, 0.25, 0], ["N", "8f", 0.0838, 0.2514, 0.4999]], "relaxed_in": "r²SCAN", "starting_structure": "a calculated one from the Open Quantum Materials Database"}, "values": {"filled_shells": {"Zr 4d": {"electrons_per_atom": 2.9, "centre_eV": -2.46, "lower_mark_eV": -5.9, "upper_mark_eV": -0.3}, "Ti 3d": {"electrons_per_atom": 2.7, "centre_eV": -2.55, "lower_mark_eV": -5.9, "upper_mark_eV": -0.3}, "Cu 3d": {"electrons_per_atom": 9.6, "centre_eV": -3.2, "lower_mark_eV": -3.9, "upper_mark_eV": -2.2}, "N 2p": {"electrons_per_atom": 4.1, "centre_eV": -5.42, "lower_mark_eV": -6.6, "upper_mark_eV": -4.1}}, "states_at_the_fermi_level_per_eV_per_atom": 0.62, "mean_states_per_eV_per_atom_in_ranges_from_the_fermi_level": {"−1.5 to 0 eV": 0.66, "−0.3 to 0 eV": 0.61, "0 to 0.3 eV": 0.62, "0 to 1.5 eV": 0.56}, "shares_at_the_fermi_level_percent": {"Ti 3d": 48, "Zr 4d": 23, "Cu 3d": 7, "N 2p": 4, "the rest": 18}, "states_at_the_fermi_level_per_eV_per_atom_of_its_element": {"Zr 4d": 0.84, "Ti 3d": 0.9, "Cu 3d": 0.18, "N 2p": 0.1}}, "ground_state": {"method": "r²SCAN", "program": "our DFT code", "energy_above_hull_meV_per_atom": 46, "magnetic_order": "none"}, "notes_on_the_results": {"notes": ["Within 1.5 eV of the Fermi level the density of states, per eV and atom and averaged over about 0.1 eV, is highest (0.91) at −1.10 eV. It stays above half of that from −1.43 to +0.83 eV. Within 1.5 eV of the Fermi level it is lowest (0.38) at the lower end of that range."]}, "run_times": {"this_property": ["Our DFT code, r²SCAN single point with density of states (24 atoms, 8×8×8 k-mesh, 15×15×15 k-mesh for the density of states): 6.2 min on 16 vCPUs (Intel Xeon)."]}}